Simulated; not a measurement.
{"property": "hyperfine couplings of a paramagnetic defect, as ESR and ENDOR would see them", "host": "rutile GeO₂", "formula": "GeO2", "defect": "a vacancy of O", "symbol": "v_O", "charge": 1, "spin_S": "1/2", "method": "Every coupling is calculated by DFT, and not measured, in the plane-wave PAW program VASP 6.6.1 (a patched build), with the tensors as in Szász, Hornos, Marsman and Gali (Phys. Rev. B 88, 075202). Each is under its method's name: the screened hybrid HSE06; DD-PBE0, an unscreened hybrid with a share of 1/ε∞ = 0.249 of exact exchange (with ε∞ from r²SCAN in our DFT code); the meta-GGA r²SCAN; or the GGA PBEsol. With less exact exchange a trapped carrier tends to spread further. The cell has 144 sites, on r²SCAN's lattice from our DFT code, with one mean-value k-point, a cutoff of 400 eV and the PAW files Ge_d_GW and O. The starting structure and the spin came from an earlier search over sites, shapes and spins, in r²SCAN and HSE06 in our DFT code. HSE06 relaxed it at that spin, aiming at forces under 0.05 eV/Å. Each method was then made self-consistent at that one structure and spin, from HSE06's orbitals. To show the one k-point's error, which is probably smaller in the hybrids, PBEsol was also run on a 2×2×2 Monkhorst–Pack mesh. The contact term includes VASP's perturbative term for the core's polarisation at O, which VASP finds with a GGA's potential in every method. It leaves out the frozen core's polarisation at Ge. The calculation is scalar-relativistic, with no spin–orbit coupling, and so has no g shift and no orbital term. It has no vibrations either. Nuclear spins, moments and abundances are from EasySpin's table, after Stone (IAEA INDC(NDS)-0658 and 0650).", "lab_check": "For nuclei other than transition-metal guests' own, the method passed its check against 73 measured couplings of 45 centres: HSE06's median error in a coupling's size was 7%, with 65 within 30%. DD-PBE0's was 7%, r²SCAN's 10% and PBEsol's 19%. HSE06's median error in 16 measured quadrupole couplings' sizes was 8%, and 58 of 71 centres had the point group of their source's model. Signs weren't checked, and many of the measured values were read from abstracts or from others' tables. Another 8 measured centres have no finished calculation.", "known_error": "In tests in HSE06 on a few centres, the largest coupling of the atom with the most spin changed by up to 7% in a cell twice as large (5 centres, in SiC, AlN, Si₃N₄ and HfO₂), by up to 3% with a higher cutoff and finer grids (9 centres), and by under 1% when relaxed further (10). In the first two of those tests, weaker couplings changed by up to 11% and 6%. All of those were at the Γ point. For five more centres in smaller cells of InGaZnO₄, In₂O₃ and ZnO, three of them at a mean-value point, the higher cutoff and finer grids changed none by over 4%. In narrower gaps the spin reaches further, and the errors are larger: for Se⁺ in Si, in PBEsol, 512 sites on a mesh changed the nearest Si's coupling by about 20%, and a weaker one by over a factor of two. Each PAW file was tested on a few small radicals or free ions, against all-electron X2C in PySCF in the same functional, with the coupling's operator by our own code. Each isotope below has VASP's error in a for the worst test with s-like spin, and for the worst with pure p or d spin, whose a comes from polarisation alone, where there was such a test. Those errors are percentages of the all-electron HSE06 value, and a positive one lies on the side away from zero. With p or d spin, much of r²SCAN's and PBEsol's difference from HSE06 in a is this error in the core's treatment, so b and the atoms' spins compare the functionals more fairly. The field gradients weren't tested in that way. Quadrupole couplings of B, Zn, Ga, Ge and In may be somewhat off. Searching 61 defects again, with three times the random moves, found a lower state at 7 of their 183 stable charges (4%).", "definitions": "Couplings are for H = S·A·I, with the state's whole spin S, and include the sign of the isotope's magnetic moment. The isotropic part a is the contact term. The axial part b is half of the dipolar principal value of largest size, so an axial tensor has a + 2b along its axis and a − b across it. At g = 2, 28.0 MHz splits a line by 1 mT. Vzz is the electric field gradient's principal value of largest size, and η is |Vxx − Vyy|/|Vzz|. In the methods other than HSE06, b and Vzz are from the principal values whose axes lie nearest to HSE06's. An atom's spin is the net spin, in electrons, of all the space that is nearer to it than to any other atom, so a vacancy's is shared among its neighbours. The parts by angular momentum are those within its PAW sphere, which misses much of a diffuse orbital and can take in some of a neighbour's. Places are in Å from the defect's middle. They and the axes are in the Cartesian frame of the primitive cell below. A small v is a vacancy.", "notes": ["In the search this charge was never the lowest, at any Fermi level in the gap, so it would be seen only out of equilibrium, as after light or irradiation."], "structure_in_HSE06": {"in_words": "A 3-fold site of O is empty.", "atoms_as_element_x_y_z_spin": ["Ge -0.90 -0.90 1.48 0.22", "Ge -0.91 -0.90 -1.49 0.22", "Ge 1.49 1.49 0.00 0.06", "O -1.70 -1.70 0.00 0.10", "O 2.15 0.47 -1.40 0.02", "O 0.47 2.15 -1.40 0.02", "O 0.47 2.15 1.40 0.02", "O 2.15 0.47 1.40 0.02"]}, "spin_on_all_atoms_by_element": {"HSE06": {"Ge": 0.55, "O": 0.45}, "DD-PBE0": {"Ge": 0.55, "O": 0.45}, "r²SCAN": {"Ge": 0.54, "O": 0.46}, "PBEsol": {"Ge": 0.51, "O": 0.49}, "PBEsol on the mesh": {"Ge": 0.51, "O": 0.49}}, "isotopes": {"⁷³Ge": {"I": "9/2", "γ/2π_MHz/T": -1.49, "Q_barn": -0.19, "natural_abundance_percent": 7.73, "tests_on_radicals": {"with s-like spin": {"all_electron_a_in_HSE06_MHz": -209, "VASP's_error_percent": {"HSE06": -3, "r²SCAN": -4, "PBEsol": 0}}, "with pure p spin": {"all_electron_a_in_HSE06_MHz": -60.2, "VASP's_error_percent": {"HSE06": -12, "r²SCAN": -18, "PBEsol": 1}}, "VASP's_error_in_b_in_HSE06_percent": -1}}, "¹⁷O": {"I": "5/2", "γ/2π_MHz/T": -5.774, "Q_barn": -0.0256, "natural_abundance_percent": 0.038, "tests_on_radicals": {"with s-like spin": {"all_electron_a_in_HSE06_MHz": -275, "VASP's_error_percent": {"HSE06": 3, "r²SCAN": 15, "PBEsol": 6}}, "with pure p spin": {"all_electron_a_in_HSE06_MHz": -58.8, "VASP's_error_percent": {"HSE06": 5, "r²SCAN": 69, "PBEsol": 19}}, "VASP's_error_in_b_in_HSE06_percent": 2}}}, "about_the_shells": "No symmetry was imposed on the runs. The approximate point group has those of the crystal's operations that keep the nearby atoms within 0.07 Å (0.2 Å in a flexible network, if its bonds match), and the main spins and their couplings within 15%, in HSE06 or on a mesh if one was run. Spins and tensors are averaged over it, since the supercell and its k-point often have less symmetry than the defect. Where they split like nuclei by more than that, the group found is too low. A shell is the nuclei of one element that lie about as far from the defect's middle and whose principal values match within about 5% of the largest, by symmetry or by chance. Its values are their mean, and its place, neighbours and axis are those of one of them. Only the defect's own atoms, those with the most spin and the most strongly coupled are given, and none that lies nearly as close to the defect's image in the next cell. The values are for one frozen structure, whose spin can be gathered on fewer atoms than ESR finds. A real centre that hops or tunnels between like distortions shows their average, and one on another of the host's sites may differ.", "approximate_point_group": "C2v", "shells": [{"nucleus": "⁷³Ge", "count": 2, "role": "the one with the most spin in HSE06", "place_Å": "-0.91 -0.90 -1.49", "neighbours": "5 O at 1.82 to 1.90 Å", "spin_on_each_atom": {"HSE06": 0.22, "DD-PBE0": 0.219, "r²SCAN": 0.211, "PBEsol": 0.188, "PBEsol on the mesh": 0.19}, "spin_in_its_sphere_in_HSE06": {"s": 0.052, "p": 0.048, "d": 0.013}, "isotropic_a_MHz": {"HSE06": -185, "DD-PBE0": -185, "r²SCAN": -188, "PBEsol": -181, "PBEsol on the mesh": -182}, "axial_b_MHz": {"HSE06": -6.49, "DD-PBE0": -6.5, "r²SCAN": -6.35, "PBEsol": -5.34, "PBEsol on the mesh": -5.39}, "principal_values_in_HSE06_MHz": [-198, -178, -178], "axis_of_b_in_HSE06": "0.50 0.50 0.70", "quadrupole_coupling_eQVzz/h_MHz": {"HSE06": 18.2, "DD-PBE0": 18.3, "r²SCAN": 16.3, "PBEsol": 16.2, "PBEsol on the mesh": 16.4}, "η_in_HSE06": 0.53}, {"nucleus": "¹⁷O", "count": 1, "place_Å": "-1.70 -1.70 0.00", "from_the_nearest_atom_with_the_most_spin_Å": 1.86, "neighbours": "3 Ge at 1.86 to 1.95 Å", "spin_on_each_atom": {"HSE06": 0.098, "DD-PBE0": 0.098, "r²SCAN": 0.097, "PBEsol": 0.093, "PBEsol on the mesh": 0.095}, "spin_in_its_sphere_in_HSE06": {"s": 0.016, "p": 0.064}, "isotropic_a_MHz": {"HSE06": -146, "DD-PBE0": -146, "r²SCAN": -143, "PBEsol": -133, "PBEsol on the mesh": -133}, "core's_part_of_a_in_HSE06_MHz": 8.56, "axial_b_MHz": {"HSE06": -14.5, "DD-PBE0": -14.6, "r²SCAN": -14.6, "PBEsol": -12.9, "PBEsol on the mesh": -13.4}, "principal_values_in_HSE06_MHz": [-175, -132, -130], "axis_of_b_in_HSE06": "0.71 0.71 0.00", "quadrupole_coupling_eQVzz/h_MHz": {"HSE06": 9.09, "DD-PBE0": 9.08, "r²SCAN": 8.95, "PBEsol": 8.89, "PBEsol on the mesh": 8.9}, "η_in_HSE06": 0.03}, {"nucleus": "¹⁷O", "count": 4, "place_Å": "-2.18 0.50 -1.42", "from_the_nearest_atom_with_the_most_spin_Å": 1.9, "neighbours": "3 Ge at 1.88 to 1.90 Å", "spin_on_each_atom": {"HSE06": 0.038, "DD-PBE0": 0.038, "r²SCAN": 0.038, "PBEsol": 0.037, "PBEsol on the mesh": 0.037}, "spin_in_its_sphere_in_HSE06": {"s": 0.005, "p": 0.023}, "isotropic_a_MHz": {"HSE06": -44.6, "DD-PBE0": -44.7, "r²SCAN": -44.9, "PBEsol": -42.3, "PBEsol on the mesh": -43.1}, "core's_part_of_a_in_HSE06_MHz": 3.18, "axial_b_MHz": {"HSE06": -4.96, "DD-PBE0": -5.01, "r²SCAN": -5.22, "PBEsol": -4.75, "PBEsol on the mesh": -4.53}, "principal_values_in_HSE06_MHz": [-54.5, -39.8, -39.5], "axis_of_b_in_HSE06": "0.90 -0.34 0.28", "quadrupole_coupling_eQVzz/h_MHz": {"HSE06": 8.04, "DD-PBE0": 8.03, "r²SCAN": 7.86, "PBEsol": 7.81, "PBEsol on the mesh": 7.81}, "η_in_HSE06": 0.24}, {"nucleus": "⁷³Ge", "count": 1, "place_Å": "-3.08 -3.08 0.00", "from_the_nearest_atom_with_the_most_spin_Å": 3.41, "neighbours": "6 O at 1.87 to 1.95 Å", "spin_on_each_atom": {"HSE06": 0.018, "DD-PBE0": 0.018, "r²SCAN": 0.019, "PBEsol": 0.02, "PBEsol on the mesh": 0.019}, "spin_in_its_sphere_in_HSE06": {"s": 0.01, "p": 0.01, "d": 0.003}, "isotropic_a_MHz": {"HSE06": -33.8, "DD-PBE0": -33.5, "r²SCAN": -38.5, "PBEsol": -43.9, "PBEsol on the mesh": -42.1}, "axial_b_MHz": {"HSE06": -1.35, "DD-PBE0": -1.35, "r²SCAN": -1.32, "PBEsol": -1.21, "PBEsol on the mesh": -1.23}, "principal_values_in_HSE06_MHz": [-36.5, -32.4, -32.4], "axis_of_b_in_HSE06": "0.71 0.71 0.00", "quadrupole_coupling_eQVzz/h_MHz": {"HSE06": 18.1, "DD-PBE0": 18.1, "r²SCAN": 16.9, "PBEsol": 16.8, "PBEsol on the mesh": 16.6}, "η_in_HSE06": 0.68}, {"nucleus": "¹⁷O", "count": 2, "place_Å": "-0.01 -0.01 -2.88", "from_the_nearest_atom_with_the_most_spin_Å": 1.88, "neighbours": "3 Ge at 1.88 to 1.91 Å", "spin_on_each_atom": {"HSE06": 0.024, "DD-PBE0": 0.024, "r²SCAN": 0.024, "PBEsol": 0.024, "PBEsol on the mesh": 0.025}, "spin_in_its_sphere_in_HSE06": {"s": 0.003, "p": 0.017}, "isotropic_a_MHz": {"HSE06": -24.7, "DD-PBE0": -24.6, "r²SCAN": -25.4, "PBEsol": -24.2, "PBEsol on the mesh": -23.9}, "core's_part_of_a_in_HSE06_MHz": 2.51, "axial_b_MHz": {"HSE06": -3.72, "DD-PBE0": -3.77, "r²SCAN": -3.76, "PBEsol": -3.49, "PBEsol on the mesh": -3.69}, "principal_values_in_HSE06_MHz": [-32.1, -21.0, -20.9], "axis_of_b_in_HSE06": "-0.25 -0.25 0.93", "quadrupole_coupling_eQVzz/h_MHz": {"HSE06": 8.37, "DD-PBE0": 8.36, "r²SCAN": 8.2, "PBEsol": 8.14, "PBEsol on the mesh": 8.15}, "η_in_HSE06": 0.05}, {"nucleus": "¹⁷O", "count": 4, "place_Å": "0.47 2.15 -1.40", "from_the_nearest_atom_with_the_most_spin_Å": 3.35, "neighbours": "3 Ge at 1.85 to 1.95 Å", "spin_on_each_atom": {"HSE06": 0.018, "DD-PBE0": 0.019, "r²SCAN": 0.019, "PBEsol": 0.018, "PBEsol on the mesh": 0.019}, "spin_in_its_sphere_in_HSE06": {"s": 0.001, "p": 0.01}, "isotropic_a_MHz": {"HSE06": -12.6, "DD-PBE0": -12.6, "r²SCAN": -13.7, "PBEsol": -14.1, "PBEsol on the mesh": -13.2}, "core's_part_of_a_in_HSE06_MHz": 1.48, "axial_b_MHz": {"HSE06": -2.28, "DD-PBE0": -2.31, "r²SCAN": -2.57, "PBEsol": -2.15, "PBEsol on the mesh": -2.22}, "principal_values_in_HSE06_MHz": [-17.2, -10.4, -10.2], "axis_of_b_in_HSE06": "0.16 0.82 -0.55", "quadrupole_coupling_eQVzz/h_MHz": {"HSE06": 7.51, "DD-PBE0": 7.49, "r²SCAN": 7.31, "PBEsol": 7.26, "PBEsol on the mesh": 7.27}, "η_in_HSE06": 0.22}, {"nucleus": "⁷³Ge", "count": 1, "place_Å": "1.49 1.49 0.00", "from_the_nearest_atom_with_the_most_spin_Å": 3.7, "neighbours": "5 O at 1.78 to 1.85 Å", "spin_on_each_atom": {"HSE06": 0.06, "DD-PBE0": 0.059, "r²SCAN": 0.056, "PBEsol": 0.055, "PBEsol on the mesh": 0.054}, "spin_in_its_sphere_in_HSE06": {"s": 0.004, "p": 0.006, "d": 0.004}, "isotropic_a_MHz": {"HSE06": -13.6, "DD-PBE0": -13.5, "r²SCAN": -18.2, "PBEsol": -22.0, "PBEsol on the mesh": -20.4}, "axial_b_MHz": {"HSE06": -1.05, "DD-PBE0": -1.04, "r²SCAN": -1.02, "PBEsol": -1.01, "PBEsol on the mesh": -0.99}, "principal_values_in_HSE06_MHz": [-15.7, -12.6, -12.5], "axis_of_b_in_HSE06": "0.71 0.71 0.00", "quadrupole_coupling_eQVzz/h_MHz": {"HSE06": -25.1, "DD-PBE0": -25.1, "r²SCAN": -21.8, "PBEsol": -20.9, "PBEsol on the mesh": -20.9}, "η_in_HSE06": 0.69}, {"nucleus": "⁷³Ge", "count": 4, "place_Å": "-3.06 1.35 -2.88", "from_the_nearest_atom_with_the_most_spin_Å": 3.42, "neighbours": "6 O at 1.87 to 1.91 Å", "spin_on_each_atom": {"HSE06": 0.004, "DD-PBE0": 0.004, "r²SCAN": 0.004, "PBEsol": 0.005, "PBEsol on the mesh": 0.005}, "spin_in_its_sphere_in_HSE06": {"s": 0.003, "p": 0.002}, "isotropic_a_MHz": {"HSE06": -10.6, "DD-PBE0": -10.6, "r²SCAN": -12.0, "PBEsol": -14.8, "PBEsol on the mesh": -15.3}, "axial_b_MHz": {"HSE06": -0.27, "DD-PBE0": -0.27, "r²SCAN": -0.27, "PBEsol": -0.25, "PBEsol on the mesh": -0.25}, "principal_values_in_HSE06_MHz": [-11.2, -10.4, -10.3], "axis_of_b_in_HSE06": "0.40 -0.54 0.74", "quadrupole_coupling_eQVzz/h_MHz": {"HSE06": 16.8, "DD-PBE0": 16.8, "r²SCAN": 15.6, "PBEsol": 15.3, "PBEsol on the mesh": 15.2}, "η_in_HSE06": 0.45}], "agreement_between_methods": {"about": "Each is against HSE06. The overlap is 1 − Σ|s − s′|/Σ(|s| + |s′|) over all atoms, and is 1 where their spins are the same. The counts and the mean are over the shells above that have a principal value of 5 MHz or more in HSE06, and the mean is of the changes' sizes, in the principal value whose axis lies nearest to that of HSE06's largest. DD-PBE0 has nearly HSE06's share of exact exchange in this host, so their agreement is little test.", "DD-PBE0": {"overlap_of_the_atoms'_spins": 1.0, "shells_with_the_same_sign_of_a": "8 of 8", "same_strongest_shell": true, "mean_change_in_the_largest_principal_value_percent": 0}, "r²SCAN": {"overlap_of_the_atoms'_spins": 0.98, "shells_with_the_same_sign_of_a": "8 of 8", "same_strongest_shell": true, "mean_change_in_the_largest_principal_value_percent": 9}, "PBEsol": {"overlap_of_the_atoms'_spins": 0.92, "shells_with_the_same_sign_of_a": "8 of 8", "same_strongest_shell": true, "mean_change_in_the_largest_principal_value_percent": 18}}, "host_crystal": {"space_group": "P4_2/mnm", "primitive_cell_Å": ["0.0000 0.0000 2.8701", "4.4116 0.0000 0.0000", "0.0000 4.4116 0.0000"], "supercell_matrix": [[3, 0, 2], [-3, 2, 0], [-3, 0, 2]], "nearest_image_Å": 12.3}, "run_times": ["a rough start in PBEsol or PBEsol+U, an HSE06 relaxation, and the couplings in HSE06 and then in the three other methods, and in PBEsol on a mesh, in VASP (143 atoms): 7,736 s on 16 vCPUs (AMD EPYC)."]}